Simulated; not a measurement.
{"step": "Si–H + H in a bond of the channel → bare Si + H₂, in a cell of charge −1", "site": "a dangling bond on Si, backed by three Si (a model of the Pb1 centre)", "place": "1.1 Å into the Si from interface 2, Si(001) under SiO₂", "stack": "SiO₂ on Si(001) (model 2)", "series": ["H that takes the H off one passivated site (at H139, a dangling bond on Si, backed by three Si (a model of the Pb1 centre)) in a stack of SiO₂ on Si(001) (model 2), by that H", "the step X–H + H in a bond of the channel → bare X + H₂, in a cell of charge −1 (X is the site's own atom), at the dangling bonds in a stack of SiO₂ on Si(001) (model 2)"], "model": "The clean cell has 257 atoms and is 12.2 × 12.2 Å in the plane. It repeats 18 Å of Si and 12 Å of amorphous SiO₂, with no vacuum. In the plane the Si has r²SCAN's lattice constant (a = 5.444 Å). The film is one small, fully bonded network of about 2.2 g/cm³, which stands in for the glass. The channel's atoms with one, two and three bonds to O number 5, 4 and 3 at interface 1, and 3, 4 and 5 at interface 2. The cell is one of 48 networks that were annealed by switching bonds under a model of springs, with six H atoms on chosen sorts of site. The learned potential PET-MAD relaxed the lowest, and r²SCAN chose among eight for a low energy, a clean gap, a small field in the channel and a usual density. The cell was aged until 47 anneals and pushes with PET-MAD proposed nothing that r²SCAN put 0.01 eV lower. r²SCAN then relaxed its atoms and its period. A real interface has many local structures, and this is only one.", "method": "Plane-wave PAW DFT in our DFT code, with waves that fade out about a cutoff of 510 eV and end at 561, the one k-point (¼, ¼, ¼) and 0.01 eV of Gaussian smearing. A model of springs sketched routes for this step, with its possible partners and the sides from which they meet. A learned potential followed those, and proposed 4 routes. The meta-GGA r²SCAN took a single point at each one's top, and relaxed the ends of each, with all atoms free in a fixed lattice. It ran a climbing-image nudged elastic band of five inner images on 1 of them. The screened hybrid HSE06 then relaxed that route's ends and band again. The values in the double range-separated hybrid HISS are single points on HSE06's structures. A charge's periodic images are removed by this study's own solution of Komsa and Pasquarello's model for layered dielectrics. A band edge is the bulk's in the same functional, lined up by the potential in its layer. Every functional's start, top and end were solved with a search for lower electronic states. This is one step at one site of one model, and another mechanism can be lower. The energies have no vibrations, tunnelling or temperature.", "known_errors": "Against 10 measured activation energies of H₂'s reaction with dangling bonds and of the H's loss, with zero-point terms, HSE06 was 0.35 eV off on average (16% of their size). That missed our marks, but beat predicting no change between like cases. The others' mean misses were: HISS 0.36 eV (17%), r²SCAN 0.39 eV (18%). At the Si and Ge of a channel, its barriers counted from H₂ in the gas were on average 0.33 eV too low (21%), and its energies to free an H atom 0.48 eV too high (18%). Some of the measured barriers count from H₂ dissolved in the oxide, which could move that first error by 0.1 eV (6%) either way. Those are all in Si, SiGe, SiC or SiO₂, and no other material's, passivant's or step's energy was checked. This stack's HSE06 barrier for holes from Si into amorphous SiO₂, as a mean over its interfaces, is 0.73 eV (16%) under the median of 4 laboratories' measurements. This stack's HSE06 barrier for electrons from the valence edge of Si into amorphous SiO₂, as a mean over its interfaces, is 0.51 eV (12%) under the median of 2 laboratories' measurements. In 162 cases drawn at random, a wider search from another seed found a top over 0.1 eV lower in r²SCAN for 11, by up to 1.05 eV (65% of its barrier). In 124 cases, VASP's r²SCAN barrier on the same structures differed by 0.01 eV on average (0.9%). A site alone was relaxed once from the clean stack's structure, with no search for lower forms. ", "notes": ["In HSE06 and r²SCAN H259 starts on Si169 alone, and not midway in a bond."], "conventions": "The reaction energy is the end's less the start's. Each is this route's own local minimum, with the reactants or the products side by side, and their lowest form can lie well under it. Atoms keep their numbers in the clean stack, but for added ones and the site's own H, which follow those, and z runs across the layers. Each near atom is given in one periodic image, so a bond may cross the cell's edge. An IAO charge is an atom's charge in our DFT code's intrinsic atomic orbitals. This thin cell's gap is wider than the bulk's, so it can hold a carrier on atoms that it would leave in a thick layer.", "bonds_in_HSE06": {"broken": ["Si10–H258", "Si169–H259"], "formed": ["H258–H259"]}, "barrier_eV": {"HSE06": 0.68, "HISS": 0.83, "r²SCAN": 0.62}, "reverse_barrier_eV": {"HSE06": 0.7, "HISS": 0.82, "r²SCAN": 0.66}, "reaction_energy_eV": {"HSE06": -0.02, "HISS": 0.0, "r²SCAN": -0.04}, "eV over the neutral dangling bond alone, H₂ in the gas and an electron at the conduction edge of Si": {"start": {"HSE06": 0.31, "HISS": 0.31, "r²SCAN": 0.37}, "top": {"HSE06": 0.99, "HISS": 1.14, "r²SCAN": 0.99}, "end": {"HSE06": 0.29, "HISS": 0.31, "r²SCAN": 0.33}}, "agreement_of_the_functionals": {"spread_of_the_barrier": "0.21 eV, or 31% of HSE06's barrier", "all_give_the_reaction_energy_one_sign": true}, "paths": {"HSE06": {"distance_along_it_angstrom": [0.0, 0.59, 1.14, 1.69, 2.29, 2.84, 3.36], "uncorrected_energy_eV": [0.0, 0.17, 0.68, 0.29, 0.09, 0.0, -0.02], "lengths_angstrom": {"Si10–H258": [1.47, 1.49, 1.72, 2.13, 2.35, 2.49, 2.61], "Si20–H259": [2.63, 2.62, 2.6, 2.79, 3.12, 3.45, 3.7], "Si169–H259": [1.57, 1.58, 1.86, 2.3, 2.7, 3.13, 3.48], "H258–H259": [2.35, 1.8, 1.09, 0.78, 0.76, 0.75, 0.75]}}, "r²SCAN": {"distance_along_it_angstrom": [0.0, 0.51, 1.15, 1.7, 2.3, 2.87, 3.34], "uncorrected_energy_eV": [0.0, 0.11, 0.62, 0.28, 0.07, -0.02, -0.04], "lengths_angstrom": {"Si10–H258": [1.47, 1.49, 1.72, 2.12, 2.33, 2.5, 2.65], "Si20–H259": [2.64, 2.63, 2.6, 2.81, 3.15, 3.48, 3.73], "Si169–H259": [1.58, 1.58, 1.86, 2.33, 2.76, 3.17, 3.49], "H258–H259": [2.37, 1.93, 1.1, 0.79, 0.76, 0.75, 0.75]}}}, "hydrogen's_vibrations_in_r²SCAN": {"moving_atoms_with_all_others_held": ["H258", "H259"], "harmonic_modes_per_cm": {"start": [590, 655, 681, 823, 1667, 2267], "top": ["1099i", 585, 799, 1022, 1076, 1324], "end": [304, 316, 441, 482, 563, 4270]}, "zero_point_energy_to_add_eV": {"barrier": {"H": -0.116, "D": -0.082}, "reverse_barrier": {"H": -0.097, "D": -0.069}, "reaction_energy": {"H": -0.019, "D": -0.013}}}, "rates": {"about": "Estimates as (kT/h) exp(−barrier/kT), with any zero-point term above, and with no entropy or tunnelling. They are for atoms that already lie as at that end, so the supply of a reactant isn't in them. A barrier under 0.15 eV has none, nor has a path with no top between its ends, or an end that is held or that lies over a dip. The isotope ratio is from the harmonic partition functions of the modes above. An error of 0.1 eV is a factor of 18 at 125 °C, and of 6 at 400 °C.", "forward at 125 °C": {"log10_per_second": {"HSE06": 5.8, "HISS": 3.9, "r²SCAN": 6.5}, "spread_in_decades": 2.6, "rate_over_that_with_D_for_every_moving_H": 3.0}, "forward at 400 °C": {"log10_per_second": {"HSE06": 8.9, "HISS": 7.8, "r²SCAN": 9.4}, "spread_in_decades": 1.6, "rate_over_that_with_D_for_every_moving_H": 2.0}, "reverse at 125 °C": {"log10_per_second": {"HSE06": 5.3, "HISS": 3.8, "r²SCAN": 5.8}, "spread_in_decades": 2.0, "rate_over_that_with_D_for_every_moving_H": 3.9}, "reverse at 400 °C": {"log10_per_second": {"HSE06": 8.6, "HISS": 7.7, "r²SCAN": 8.9}, "spread_in_decades": 1.2, "rate_over_that_with_D_for_every_moving_H": 2.7}}, "electrons_in_HSE06": {"gap of Si, eV": 1.13, "start": {"iao_charges": {"H258": -0.07, "H259": -0.2, "Si10": 0.02, "Si20": -0.02, "Si169": -0.06}, "localised orbitals over the valence edge of Si": [{"eV": 0.72, "spin": "both", "filling": 1.0, "largest_shares": {"Si19": 0.2, "H259": 0.14, "Si169": 0.08, "Si8": 0.07}}]}, "top": {"iao_charges": {"H258": 0.0, "H259": -0.17, "Si10": -0.17, "Si20": -0.03, "Si169": -0.1}, "localised orbitals over the valence edge of Si": [{"eV": 0.81, "spin": "both", "filling": 1.0, "largest_shares": {"Si10": 0.16, "H259": 0.13, "Si19": 0.09, "H258": 0.07}}]}, "end": {"iao_charges": {"H258": -0.01, "H259": -0.01, "Si10": -0.38, "Si20": 0.0, "Si169": -0.18}, "localised orbitals over the valence edge of Si": [{"eV": 0.84, "spin": "both", "filling": 1.0, "largest_shares": {"Si10": 0.4, "Si20": 0.06}}]}}, "ends_in_HSE06": {"start": [{"atom": "H258", "bonds_angstrom": {"Si10": 1.469}}, {"atom": "H259", "bonds_angstrom": {"Si169": 1.574}}, {"atom": "Si10", "bonds_angstrom": {"H258": 1.469, "Si11": 2.333, "Si20": 2.342, "Si6": 2.404}, "bond_angles_degrees": [103.8, 105.9, 108.9, 111.3, 111.6, 115.2]}, {"atom": "Si20", "bonds_angstrom": {"Si27": 2.304, "Si169": 2.306, "Si10": 2.342, "Si21": 2.345}, "bond_angles_degrees": [94.4, 101.4, 106.5, 115.1, 118.9, 121.3]}, {"atom": "Si169", "bonds_angstrom": {"H259": 1.574, "Si159": 2.302, "Si20": 2.306, "Si8": 2.391, "Si19": 2.491}}], "end": [{"atom": "H258", "bonds_angstrom": {"H259": 0.748}}, {"atom": "H259", "bonds_angstrom": {"H258": 0.748}}, {"atom": "Si10", "bonds_angstrom": {"Si11": 2.334, "Si20": 2.356, "Si6": 2.392}, "bond_angles_degrees": [97.1, 102.6, 108.9]}, {"atom": "Si20", "bonds_angstrom": {"Si27": 2.316, "Si169": 2.342, "Si21": 2.35, "Si10": 2.356}, "bond_angles_degrees": [93.2, 107.8, 110.2, 111.0, 112.5, 121.3]}, {"atom": "Si169", "bonds_angstrom": {"Si19": 2.304, "Si159": 2.316, "Si20": 2.342, "Si8": 2.431}, "bond_angles_degrees": [100.3, 100.4, 101.5, 114.6, 115.6, 124.4]}]}, "near_atoms_in_HSE06_angstrom": {"start": {"H259": [-0.02, 0.3, -0.02], "H258": [-0.05, -2.05, -0.2], "Si169": [-0.93, 1.28, 0.81], "Si20": [-1.11, -0.54, 2.23], "Si10": [-0.96, -2.45, 0.88], "O232": [-0.19, 1.19, -2.43], "O178": [-2.21, -0.3, -1.52], "Si8": [1.11, 2.5, 0.58], "O181": [2.26, 1.38, 0.93], "Si125": [-1.03, -0.19, -2.63], "Si159": [-2.74, 0.97, -0.58], "O217": [-0.11, -1.54, -2.68], "O199": [1.34, 2.81, -1.02], "Si12": [2.64, 0.45, 2.2], "Si124": [0.93, 2.35, -2.51], "Si21": [0.73, 0.07, 3.54], "O212": [3.12, -1.02, 1.64], "O193": [2.47, -1.77, -2.24], "Si174": [1.13, -2.62, -2.58], "O252": [-2.9, 2.24, -1.62], "O185": [0.96, -3.79, -1.45], "Si19": [-2.11, 3.04, 2.13], "Si6": [-3.05, -3.25, 0.01], "Si11": [-0.02, -4.1, 2.23], "Si27": [-3.05, -0.95, 3.4], "O137": [-4.26, -2.25, 0.46], "O138": [-3.54, -4.62, 0.71]}, "top, those over 0.1 Å from the start": {"H259": [0.0, 0.0, 0.0], "H258": [-0.06, -1.09, -0.02], "Si169": [-0.99, 1.29, 0.9], "Si10": [-0.87, -2.38, 0.77]}, "end, those over 0.1 Å from the start": {"H259": [1.45, -0.22, -0.57], "H258": [0.91, -0.68, -0.33], "Si169": [-1.12, 1.47, 1.05], "Si20": [-1.04, -0.61, 2.13], "Si10": [-0.8, -2.4, 0.63], "O178": [-2.15, -0.26, -1.44], "Si19": [-2.13, 3.17, 2.23], "Si11": [-0.08, -3.99, 2.19]}}, "run_times": ["r²SCAN relaxation in our DFT code (257 atoms): 65 s on 16 vCPUs (AMD EPYC).", "r²SCAN single point with a search for lower states in our DFT code, 5 runs (256 to 258 atoms): 113 to 271 s each on 16 vCPUs (AMD EPYC, AMD EPYC 9755, AMD EPYC 9R45, Intel Xeon).", "sketches of the reaction's routes from a model of springs: 4 s on 2 vCPUs (Intel Xeon).", "searches for saddles and their ends with a learned potential, and not DFT (258 atoms): 119 s on one shared H100.", "r²SCAN single point in our DFT code, 4 runs (258 atoms): 37 to 50 s each on 16 vCPUs (AMD EPYC).", "r²SCAN relaxation of a reaction's end in our DFT code, 9 runs (256 to 258 atoms): 89 to 395 s each on 16 vCPUs (AMD EPYC, Intel Xeon, Intel Xeon Platinum 8375C).", "r²SCAN elastic band in our DFT code (258 atoms): 1,641 s on 16 vCPUs (AMD EPYC 9755).", "HSE06 relaxation in our DFT code (257 atoms): 22 s on one H200.", "HSE06 single point with a search for lower states in our DFT code, 2 runs (256 to 257 atoms): 32 to 37 s each on one H200.", "HSE06 relaxation of a reaction's end in our DFT code, 2 runs (258 atoms): 442 to 570 s each on 16 vCPUs (AMD EPYC 9755, Intel Xeon 6975P-C).", "HSE06 elastic band in our DFT code (258 atoms): 5,604 s on 32 vCPUs (Intel Xeon).", "HSE06 single point with a search for lower states in our DFT code, 3 runs (258 atoms): 766 to 929 s each on 32 vCPUs (Intel Xeon).", "HSE06 relaxation of a reaction's end in our DFT code (256 atoms): 26 s on one H200.", "HISS single point with a search for lower states in our DFT code, 3 runs (258 atoms): 751 to 1,862 s each on 32 vCPUs (AMD EPYC, Intel Xeon).", "HISS single point with a search for lower states in our DFT code, 2 runs (256 to 257 atoms): 46 to 53 s each on one H200.", "r²SCAN displacements of hydrogen in our DFT code, 3 runs (258 atoms): 425 to 651 s each on 16 vCPUs (AMD EPYC 9755, Intel Xeon, Intel Xeon 6975P-C)."]}